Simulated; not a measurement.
{"formula": "SrMg(CO3)2", "space_group": "R-3", "property": "band gap", "method": {"name": "HSE06, without phonons or spin–orbit coupling, but for the values that name the coupling", "program": "dft"}, "notes": ["Coordinates of k are in the reciprocal axes of the conventional cell."], "values": {"band_gap_eV": 7.06, "gap_type": "indirect", "valence_top_at": "zone-boundary point k = (0, 0.5, 1)", "conduction_bottom_at": "zone-boundary point k = (0, 0, 1.5)", "least_direct_gap_eV": 7.27, "least_direct_gap_at": "zone-boundary point k = (0, 0, 1.5)", "band_gap_with_spin_orbit_eV": 7.06}, "structure": {"cell": {"a": 4.912, "c": 16.458}, "sites": [["Sr", "3a", 0, 0, 0], ["Mg", "3b", 0, 0, 0.5], ["C", "6c", 0, 0, 0.2397], ["O", "18f", 0.0469, 0.4406, 0.908]], "relaxed_in": "r²SCAN", "starting_structure": "a calculated one, made by putting other elements into a structure from the Materials Project or the Crystallography Open Database and relaxing it with the learned potential PET-OMat"}, "ground_state": {"method": "r²SCAN", "program": "dft", "energy_above_hull_meV_per_atom": 10, "band_gap_eV": 5.73, "magnetic_order": "none"}, "notes_on_the_results": {"notes": ["Spin–orbit coupling doesn't change the gap in r²SCAN on this structure, and so is taken not to change HSE06's."], "on_the_method": {"known_error": "In our tests on 19 crystals other than halides to which it gave over 6 eV, HSE06 missed the measured gap, mostly an edge of absorption, by 0.65 eV on average, and was usually too narrow."}}, "run_times": {"this_property": ["HSE06 single point (10 atoms, 4×4×4 k-mesh): 8 s on 16 vCPUs (AMD EPYC).", "r²SCAN+SOC single point with band energies (10 atoms, 81 k-points, with a search for the band edges over many further k-points): 7 s on 16 vCPUs (AMD EPYC).", "Together these used 4.0 vCPU-minutes.", "Of these, the runs added for a study of the band edges with spin–orbit coupling (methods run: r²SCAN+SOC) used 1.9 vCPU-minutes.", "A calculation may also rest on runs that weren't added for it."]}}